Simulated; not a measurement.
{"material": "amorphous SiO₂/largely crystalline HfO₂ with an oxide layer of 75% Rb and 25% Ti", "family": "dipole layers between amorphous silica and largely crystalline hafnia", "design": {"dopant": "Ti", "codopant": "Rb", "share": 75}, "added_cations_1e14_per_cm2": {"Rb": 5.44, "Ti": 1.81}, "method": "Learned potentials made this structure. NEP89 quenched the two films, and PET-MAD relaxed them, and then, with every mass set to 25 u, melted the middle of the stack at 5000 K, held it at 3200 K for 4.5 ps, cooled it to 1400 K in 9 ps and then to 100 K, and relaxed it. r²SCAN at 500 eV (PAW, Γ point, dipole correction) then relaxed it for up to 12 steps, towards 0.12 eV/Å. Atoms tagged 0 stayed where the potentials put them, and those tagged 2 moved as one body. The undoped stacks' and crystalline oxides' values were calculated beforehand in the DFT code, with the same PAW files. A threshold shift is the vacuum step of a blank, which is the same stack with a layer of HfO₂, less this stack's.", "check_against_measurements": "This method missed its check: for six elements, differences between mean shifts were 0.32 V off, where 0.25 was allowed and predicting no change gives 0.44. That supports a large change's direction, and not its size. The other quantities are unchecked. No measured shift was compared for Rb. Measured with Ti alone, in other stacks: about +0.25 V for 1 nm of its oxide (Maeng et al., Applied Physics Letters 96, 082905, 2010).", "limits": "There is no silicon channel, gate metal or fixed charge, and the layer was put at the interface by hand. The potentials have no explicit long-range electrostatics. PET-MAD's energies favour large dipoles more than r²SCAN's do, so it probably exaggerates differences between layers. The slab's free faces can set its gap. The melt's height is fixed by an assumed volume for each oxide, which the added thickness mostly repeats.", "note": "This is one small glass. Its step scatters from glass to glass by 0.6 to 1.2 V, depending on the layer, so only the mean of many is a prediction. A state's shares are as the DFT code divides it among the atoms, and another division would give other shares.", "zero_of_the_shifts": "The blank only adds HfO₂ to HfO₂, which should shift nothing, yet its vacuum step lies 0.26 ± 0.05 V from that of the stack with no layer, for an unknown cause. So the zero of these shifts is unsure by about that much, and those from the blank were mostly more negative than the measured ones.", "threshold_shift_of_all_cells_V": {"mean": -1.564, "standard_error": 0.106, "cells": 126, "mean_from_the_stack_with_no_layer": -1.302}, "r2SCAN": {"vacuum_step_hafnia_less_silica_eV": -1.435, "slab_gap_eV": 3.21, "highest_filled_state_shares": {"O": 0.92, "Si": 0.06, "Hf": 0.0, "Rb": 0.02, "Ti": 0.0}, "lowest_empty_state_shares": {"O": 0.22, "Si": 0.01, "Hf": 0.05, "Rb": 0.01, "Ti": 0.72}, "threshold_shift_V": 0.007, "largest_force_left_eV_per_angstrom": 0.103, "dopants": {"Rb": {"effective_coordination_number": 5.35, "oxygen_bond_angstrom": 2.876, "share_of_its_oxygens_on_Si": 0.52, "share_of_its_oxygens_on_Hf": 0.48}, "Ti": {"effective_coordination_number": 4.28, "oxygen_bond_angstrom": 1.868, "share_of_its_oxygens_on_Si": 0.1, "share_of_its_oxygens_on_Hf": 0.8}}, "Si_O_Si_bridges": 46, "oxygens_on_one_Si": 4, "O_O_bonds": 0}, "structure_from_the_learned_potentials": {"cell_angstrom": [10.5, 10.5, 29.0], "elements": "O Si Si Si O O O Si O O O Si Si O Si O Si Si Si O Si O O Si O O O Si Si O O O O O Si O O Si O O Si O O O O Si O O Si O O O O Si O Si O O O Si Si O O Si O O O O O O O O O O O O O O O Hf O O O Hf O O O Hf O O Hf O Hf O O O O Hf O O O Hf O O Hf O O Hf Hf Hf O O O Hf O Hf O O O O O Hf Hf Hf Hf O O O Hf Hf O O Hf O O O Hf Hf Hf O Hf O O O Rb Rb O Rb O Ti Rb Rb O O Rb O O Ti O", "tags": "001111000001101110010001101001100011101001111100110101001111100011011110122121111112121212212111211222211221211221212212121221111222122211212221111111111111111", "positions_angstrom": [[3.377, 3.662, 5.755], [4.443, 4.417, 6.739], [7.164, 6.579, 8.948], [3.066, 1.768, 13.556], [8.578, 6.45, 16.602], [1.715, 6.862, 11.981], [4.053, 10.207, 8.204], [3.452, 9.07, 7.201], [10.32, 10.194, 5.569], [0.429, 7.787, 6.852], [9.6, 4.135, 7.067], [3.423, 9.636, 12.158], [4.765, 0.253, 9.536], [0.727, 4.237, 5.112], [4.632, 4.525, 13.869], [4.081, 1.689, 9.664], [0.937, 8.119, 11.219], [1.226, 7.245, 8.201], [0.24, 4.218, 8.185], [3.439, 5.67, 13.634], [5.361, 7.169, 6.684], [0.87, 9.965, 8.024], [9.397, 2.346, 5.078], [8.291, 8.207, 11.312], [0.771, 1.242, 9.898], [4.699, 8.564, 6.297], [8.327, 1.861, 10.485], [9.644, 3.925, 5.48], [10.428, 0.563, 8.699], [1.891, 9.407, 11.614], [9.053, 10.324, 9.112], [4.219, 6.012, 6.616], [7.773, 5.666, 7.711], [6.551, 6.678, 5.692], [1.304, 2.335, 10.988], [4.86, 3.792, 10.765], [9.965, 3.798, 9.52], [0.819, 9.331, 6.524], [4.116, 3.029, 13.432], [2.749, 7.837, 8.039], [1.814, 3.294, 5.958], [8.145, 7.599, 9.748], [2.159, 1.742, 12.217], [3.718, 0.248, 13.345], [5.795, 4.977, 12.804], [3.287, 6.722, 12.384], [6.019, 4.172, 6.347], [0.948, 5.666, 8.297], [7.869, 0.363, 10.066], [6.378, 0.386, 9.403], [9.992, 1.498, 7.446], [9.92, 8.248, 11.721], [1.41, 1.772, 5.548], [3.805, 3.26, 9.672], [2.364, 9.515, 6.073], [7.235, 5.285, 6.202], [3.778, 8.208, 12.909], [2.271, 3.423, 10.229], [0.816, 7.82, 9.654], [9.146, 3.269, 10.858], [5.501, 5.209, 11.201], [4.112, 3.984, 8.264], [5.928, 7.349, 8.212], [10.37, 1.303, 5.864], [6.537, 5.615, 10.076], [10.496, 2.891, 11.76], [1.483, 3.366, 7.556], [7.825, 9.813, 11.297], [4.397, 9.919, 10.895], [8.226, 4.185, 11.692], [4.246, 6.283, 11.174], [8.346, 4.826, 5.085], [8.558, 3.953, 19.966], [3.374, 5.312, 22.104], [10.373, 0.061, 22.101], [10.432, 9.415, 18.172], [6.873, 7.84, 21.914], [6.679, 6.792, 18.401], [4.27, 3.651, 17.975], [3.323, 8.072, 19.703], [5.211, 4.036, 20.194], [1.554, 6.683, 20.189], [8.416, 9.244, 19.722], [10.374, 3.838, 23.49], [5.138, 1.485, 20.202], [8.622, 2.544, 23.861], [7.695, 2.894, 15.219], [1.624, 1.175, 22.384], [2.817, 1.598, 17.962], [5.123, 7.797, 23.87], [3.374, 3.837, 23.487], [8.716, 6.701, 20.178], [5.125, 1.174, 22.384], [5.101, 9.12, 19.619], [1.687, 1.43, 20.258], [4.781, 1.966, 15.974], [3.372, 2.586, 21.901], [6.344, 3.099, 16.444], [7.142, 1.658, 17.999], [1.627, 4.985, 23.921], [3.374, 0.059, 22.098], [8.624, 6.43, 22.401], [1.623, 2.544, 23.855], [10.224, 4.309, 18.189], [5.157, 5.415, 18.749], [8.624, 10.241, 23.918], [10.374, 5.314, 22.108], [8.677, 0.244, 18.373], [10.373, 9.094, 23.497], [1.557, 0.085, 18.685], [5.032, 6.695, 20.337], [5.124, 2.543, 23.856], [10.366, 2.59, 21.903], [1.533, 5.349, 18.359], [5.124, 4.984, 23.92], [10.409, 8.06, 19.839], [10.365, 7.841, 21.915], [8.621, 7.798, 23.876], [10.361, 1.463, 18.253], [6.872, 2.588, 21.902], [6.886, 4.307, 18.073], [8.623, 1.177, 22.387], [8.583, 5.559, 18.444], [5.126, 6.426, 22.398], [6.875, 3.836, 23.489], [8.605, 1.429, 20.221], [10.434, 8.174, 15.35], [0.014, 6.872, 18.154], [3.549, 2.659, 19.759], [3.374, 9.093, 23.493], [6.876, 5.313, 22.106], [1.625, 10.24, 23.915], [10.327, 2.883, 19.744], [5.123, 10.239, 23.916], [1.621, 7.798, 23.868], [8.626, 4.986, 23.922], [6.73, 8.111, 19.894], [6.896, 2.754, 19.784], [6.874, 9.092, 23.496], [1.581, 9.241, 20.215], [1.624, 6.427, 22.398], [6.875, 0.059, 22.101], [3.371, 7.837, 21.913], [1.77, 3.909, 19.708], [10.285, 2.859, 15.588], [6.553, 7.257, 14.785], [2.102, 4.295, 16.708], [6.768, 1.978, 12.853], [8.169, 9.485, 16.881], [9.502, 8.079, 16.736], [9.504, 5.788, 13.432], [5.246, 10.132, 17.085], [3.4, 6.433, 18.293], [7.512, 7.41, 12.4], [2.551, 7.725, 15.66], [2.325, 1.969, 14.972], [2.865, 9.213, 18.047], [3.2, 2.753, 16.573], [5.192, 4.592, 15.37]]}, "structure_after_r2SCAN": {"cell_angstrom": [10.5, 10.5, 29.0], "elements": "O Si Si Si O O O Si O O O Si Si O Si O Si Si Si O Si O O Si O O O Si Si O O O O O Si O O Si O O Si O O O O Si O O Si O O O O Si O Si O O O Si Si O O Si O O O O O O O O O O O O O O O Hf O O O Hf O O O Hf O O Hf O Hf O O O O Hf O O O Hf O O Hf O O Hf Hf Hf O O O Hf O Hf O O O O O Hf Hf Hf Hf O O O Hf Hf O O Hf O O O Hf Hf Hf O Hf O O O Rb Rb O Rb O Ti Rb Rb O O Rb O O Ti O", "tags": "001111000001101110010001101001100011101001111100110101001111100011011110122121111112121212212111211222211221211221212212121221111222122211212221111111111111111", "positions_angstrom": [[3.377, 3.662, 5.755], [4.443, 4.417, 6.739], [7.144, 6.557, 8.948], [2.91, 1.694, 13.491], [8.102, 6.111, 16.446], [1.661, 6.802, 11.937], [4.053, 10.207, 8.204], [3.452, 9.07, 7.201], [10.32, 10.194, 5.569], [0.429, 7.787, 6.852], [9.6, 4.135, 7.067], [3.332, 9.599, 12.148], [4.729, 0.246, 9.551], [0.727, 4.237, 5.112], [4.494, 4.445, 13.844], [4.048, 1.685, 9.663], [0.868, 8.065, 11.21], [1.226, 7.245, 8.201], [0.24, 4.218, 8.185], [3.345, 5.627, 13.6], [5.361, 7.169, 6.684], [0.87, 9.965, 8.024], [9.397, 2.346, 5.078], [8.239, 8.16, 11.3], [0.747, 1.272, 9.872], [4.699, 8.564, 6.297], [8.358, 1.809, 10.474], [9.644, 3.925, 5.48], [10.428, 0.563, 8.699], [1.8, 9.359, 11.623], [9.051, 10.3, 9.084], [4.219, 6.012, 6.616], [7.773, 5.666, 7.711], [6.551, 6.678, 5.692], [1.276, 2.366, 10.946], [4.855, 3.764, 10.757], [9.945, 3.794, 9.511], [0.819, 9.331, 6.524], [3.927, 2.982, 13.384], [2.749, 7.837, 8.039], [1.814, 3.294, 5.958], [8.134, 7.571, 9.737], [2.152, 1.636, 12.066], [3.604, 0.187, 13.358], [5.705, 4.906, 12.83], [3.228, 6.68, 12.346], [6.019, 4.172, 6.347], [0.948, 5.666, 8.297], [7.874, 0.323, 10.05], [6.349, 0.375, 9.458], [9.992, 1.498, 7.446], [9.857, 8.151, 11.734], [1.41, 1.772, 5.548], [3.789, 3.26, 9.665], [2.364, 9.515, 6.073], [7.235, 5.285, 6.202], [3.707, 8.163, 12.883], [2.253, 3.463, 10.213], [0.772, 7.822, 9.638], [9.12, 3.242, 10.84], [5.486, 5.182, 11.212], [4.112, 3.984, 8.264], [5.928, 7.349, 8.212], [10.37, 1.303, 5.864], [6.5, 5.6, 10.068], [10.484, 2.923, 11.75], [1.483, 3.366, 7.556], [7.833, 9.776, 11.281], [4.321, 9.911, 10.9], [8.127, 4.118, 11.639], [4.22, 6.246, 11.165], [8.346, 4.826, 5.085], [8.032, 3.593, 19.816], [2.837, 4.951, 21.928], [9.836, -0.3, 21.924], [9.886, 9.076, 18.021], [6.335, 7.478, 21.737], [6.16, 6.431, 18.219], [3.715, 3.327, 17.833], [2.799, 7.728, 19.52], [4.676, 3.692, 20.024], [1.02, 6.329, 20.029], [7.876, 8.885, 19.554], [9.836, 3.477, 23.313], [4.59, 1.135, 20.025], [8.085, 2.183, 23.684], [7.216, 2.384, 15.074], [1.086, 0.814, 22.207], [2.255, 1.266, 17.773], [4.585, 7.436, 23.693], [2.837, 3.476, 23.31], [8.188, 6.343, 20.002], [4.588, 0.813, 22.207], [4.579, 8.765, 19.4], [1.15, 1.07, 20.082], [4.258, 1.74, 15.803], [2.835, 2.224, 21.724], [5.896, 2.734, 16.298], [6.589, 1.291, 17.847], [1.09, 4.623, 23.744], [2.836, -0.302, 21.921], [8.086, 6.069, 22.224], [1.085, 2.183, 23.678], [9.69, 3.966, 18.032], [4.63, 5.07, 18.565], [8.086, 9.88, 23.741], [9.837, 4.953, 21.932], [8.134, -0.102, 18.208], [9.835, 8.733, 23.32], [1.018, -0.263, 18.507], [4.509, 6.347, 20.156], [4.586, 2.182, 23.679], [9.829, 2.228, 21.726], [0.988, 5.014, 18.227], [4.587, 4.622, 23.743], [9.878, 7.717, 19.68], [9.827, 7.48, 21.738], [8.083, 7.437, 23.699], [9.817, 1.116, 18.068], [6.335, 2.226, 21.725], [6.374, 3.935, 17.945], [8.086, 0.816, 22.21], [8.045, 5.206, 18.278], [4.588, 6.065, 22.221], [6.338, 3.475, 23.312], [8.07, 1.066, 20.046], [9.934, 7.897, 15.227], [-0.49, 6.545, 17.998], [3.007, 2.308, 19.595], [2.836, 8.731, 23.316], [6.338, 4.951, 21.929], [1.087, 9.878, 23.738], [9.791, 2.527, 19.568], [4.585, 9.878, 23.739], [1.083, 7.437, 23.691], [8.088, 4.624, 23.745], [6.193, 7.748, 19.712], [6.355, 2.409, 19.623], [6.336, 8.731, 23.319], [1.055, 8.891, 20.038], [1.086, 6.066, 22.221], [6.337, -0.302, 21.924], [2.834, 7.476, 21.736], [1.229, 3.554, 19.548], [9.822, 2.542, 15.293], [6.207, 7.316, 14.637], [1.574, 4.033, 16.546], [6.466, 1.867, 12.568], [7.627, 9.131, 16.725], [8.993, 7.755, 16.608], [9.27, 5.708, 13.447], [4.675, 9.818, 16.834], [2.866, 6.092, 18.135], [7.388, 7.373, 12.344], [2.023, 7.313, 15.546], [1.92, 1.87, 14.742], [2.325, 8.867, 17.864], [2.66, 2.485, 16.446], [4.979, 4.444, 15.367]]}, "run_times": ["melt and quench of 2 cells with the learned potential PET-MAD, 64 runs (159 atoms): 2,963 to 5,869 s each on 4 vCPUs (AMD EPYC, Intel Xeon).", "r²SCAN relaxation, 126 runs (159 atoms): 98 to 1,283 s each on 16 vCPUs (AMD EPYC, Intel Xeon).", "HSE06 single point, 4 runs (159 atoms): 597 to 708 s each on 16 vCPUs (AMD EPYC)."]}